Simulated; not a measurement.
{"formula": "ZnTe", "space_group": "F-43m", "property": "point defect", "of": {"defect": "As on Te's site"}, "method": {"name": "HSE06 supercell at one k-point, with the atoms relaxed from where r²SCAN+rVV10 left them after a search in PBEsol, and corrected for its size, with r²SCAN+rVV10's changes of energy in a larger supercell of 128 atoms", "program": "VASP 6.6.1, with our DFT code for the band gap and the permittivities, and pydefect 0.10.1 for the correction", "known_error": "Only two deep acceptors' levels were checked, which were 0.06 and 0.13 eV deeper than measured; those tests had no larger supercell and no relaxation in the hybrid. This method failed a later check on impurities of many sorts, though it would have passed without the cases in Ge. It missed 11 of 52 measured levels, and we allowed at most a fifth. With each missed one put at a band edge, it was off by 17% of the gap on average, and a guess of mid-gap by 24%. That leaves out 54 more, which it hadn't settled or hadn't been run for. Of the 33 in hosts other than Ge it missed 2, and was off by 9%, against that guess's 24%."}, "notes": ["Charges from +1 to −1 were calculated, in a supercell of 54 atoms whose images lie 12.9 Å apart. There, at one mean-value k-point, away from Γ, VASP relaxed ten defect structures with PBEsol, and then, with r²SCAN+rVV10, the best at each charge that the defect held. A relaxation stops, often at its first step in the second functional, once it is predicted to gain under 4 meV more in the first or 8 meV in the second, and that gain is counted. One that runs out of steps may have up to 50 meV left. The size correction (after Kumagai and Oba) uses a static permittivity of 10.3.", "Only the nearest neighbours are listed, so longer bonds may be left out.", "The remaining notes are on the crystal's structure and ground state.", "The gap in r²SCAN+rVV10 is typically 20 to 30% too narrow, by our tests.", "With spin–orbit coupling a gap in r²SCAN+rVV10 is usually too narrow, so it needn't be nearer the real one than the gap without."], "caution": "Some of these results are doubtful; see the notes after them.", "structure": {"cell": {"a": 6.082}, "sites": [["Zn", "4a", 0, 0, 0], ["Te", "4c", 0.25, 0.25, 0.25]], "relaxed_in": "r²SCAN+rVV10", "starting_structure": "a measured one from the Crystallography Open Database"}, "values": {"host_band_gap_eV": 2.32, "stable_charges": [0, -1], "transition_levels": [{"charges": "0/-1", "above_valence_band_eV": null, "below_conduction_band_eV": null}]}, "ground_state": {"method": "r²SCAN+rVV10", "program": "our DFT code", "energy_above_hull_meV_per_atom": 0, "magnetic_order": "none"}, "notes_on_the_results": {"notes": ["VASP then relaxed the perfect cell and three of the defect's structures in HSE06, on the same lattice but without dispersion forces. The perfect cell's atoms hardly moved. The valence-band top is the perfect cell's highest level, moved by r²SCAN's step from its k-point to the true top, and the gap of 2.3 eV is HSE06's by our DFT code. These values leave out spin–orbit coupling, which narrows the ground state's gap by 0.28 eV.", "A carrier is widely spread in the hybrid. In so small a cell its exchange with itself and the size correction then make its level too deep, so that isn't settled. In our tests such acceptors came out 0.15 to 0.35 eV deeper than measured.", "With r²SCAN+rVV10, VASP also relaxed the states that are stable or nearly so in a larger supercell, of 128 atoms whose images lie 17.2 Å apart, and corrected them likewise. That changed their energies by −0.01 eV at −1. HSE06 wasn't run in that cell, and its energies at those charges are given the same changes.", "As the Fermi level rises through the gap, the defect's charge goes from 0 to −1. (0/−1) isn't settled, and came out 0.26 eV above the valence-band top and 2.06 eV below the conduction-band bottom. No positive state was found to be stable in the gap (though the crossing (+1/0) lies only 0.46 eV inside the valence band).", "Counting from the valence-band top, the study from r²SCAN+rVV10's energies, in the same gap, has (0/−1) shallow, about 0.075 eV from the valence-band top by a hydrogen-like model.", "At a charge of −1, it has 4 Zn at 2.40 Å, where Te had 4 Zn at 2.63 Å. At a charge of 0, with one unpaired electron, it has 4 Zn at 2.40 to 2.42 Å, where Te had 4 Zn at 2.63 Å.", "At a charge of +1 it can rearrange, but the best such structure that was found misses being stable by 0.46 eV where it comes nearest: it has 3 Zn at 2.47 Å and 1 Te at 2.70 Å, where Te had 4 Zn at 2.63 Å (of which 1 Zn is now 3.40 Å away), and lies 0.7 Å off the site, and one Te atom has moved 1.0 Å towards the defect's site.", "The defect's own relaxation in HSE06 gained 0.01 eV at +1, 0.00 eV at 0 and 0.00 eV at −1. At a charge of 0 a carrier has a wide orbital, which in so small a cell gains up to 0.09 eV too much by exchange with itself, so it may be bound that much less.", "The following capture's numbers are only for information, and aren't settled, since its level isn't. At a charge of 0 the defect can capture an electron from the conduction-band bottom, which frees 2.06 eV. The atoms then move, by 0.6 amu^½ Å in mass-weighted distance, and give 0.06 eV to phonons, so the emission peaks at 2.00 eV. Of that relaxation, 0.04 eV is the correction for the cell's size, mostly for the ions' polarisation beyond it. The motion and its forces are only those within the cell. They relax too little within the cell for the phonons' energy to be told from noise, but by a classical estimate the band is 0.13 eV wide at half its height at 300 K. As it came, that energy is 24 meV, for a Huang–Rhys factor of 2.6, which is only for information. The two states' parabolas cross 16.3 eV up, which is the classical barrier to capture without light. Any error in HSE06's gap passes into these energies.", "The functionals r²SCAN+rVV10 and HSE06 agree that this defect can turn negative (an acceptor level), and that it is stable at a charge of 0 and −1. A level counts here however deep it is, and needn't dope the crystal. The defect has no settled list of charges in DD-RSH-CAM. No level has a value in two of them. These results aren't independent: each hybrid starts from r²SCAN+rVV10's structures and spins and tries no other charge, and r²SCAN+rVV10 takes HSE06's band edges."]}, "run_times": {"this_property": ["Our DFT code, r²SCAN single point, 2 runs (2 atoms): 4 s (6×6×6 k-mesh) and 5 s (9×9×9 k-mesh) on 4 vCPUs (AMD EPYC).", "Our DFT code, r²SCAN single point with band energies, 3 runs (2 atoms): from 3 s (6×6×6 k-mesh, bands at 9 k-points) to 4 s (6×6×6 k-mesh, bands at 45 k-points) on 4 vCPUs (AMD EPYC), summing to 10 s.", "Our DFT code, HSE06 single point with band energies (2 atoms, 6×6×6 k-mesh, bands at 3 k-points): 14 s on 16 vCPUs (AMD EPYC).", "Our DFT code, r²SCAN DFPT Γ-point phonons, permittivity and Born charges with their ground state (2 atoms, 7×7×7 k-mesh, further k-points of its own for the field's response): 13 s on 4 vCPUs (AMD EPYC).", "pydefect, finite-size charge corrections, 14 runs: 2 to 3 s each on 4 vCPUs, summing to 30 s.", "Its runs, timed or not, include those on the perfect crystal, and the semilocal search for the defect's structures."]}}